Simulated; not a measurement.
{"formula": "V5Ga", "space_group": "Cmmm", "property": "magnetic ground state among collinear orders", "method": {"name": "r²SCAN", "program": "dft", "known_error": "On metals of V to Ni other than oxides and halides in our tests, it told rightly whether a magnet has a net moment or is an antiferromagnet in 82 of 96, made strong magnets' net moments 14% too large on average, and gave moments to 13 of 22 that have no magnetic order. Its competing phases and elements may have used any of our builds. Put on one zero, their energies agreed within 0.13 meV per atom in nine of ten, but about one magnetic run in fifty ended in another state."}, "notes": ["The moments are spins alone, and a site's is that within a sphere whose radius is about 0.4 of its atom's shortest bond.", "A label such as V2 counts that element's sites, in the structure's order.", "Plain r²SCAN's moments in the antiferromagnetic metals that we tested were about right where the measured ones are large, but 1 to 2 μB too high where those are about 2 μB or less. Plain r²SCAN also gives moments, small or large, to many metals that have no magnetic order."], "caution": "Some of these results are doubtful; see the notes after them.", "structure": {"cell": {"a": 4.313, "b": 8.917, "c": 4.285}, "sites": [["V", "2a", 0, 0, 0], ["V", "4i", 0, 0.3261, 0], ["V", "4j", 0, 0.1689, 0.5], ["Ga", "2c", 0.5, 0, 0.5]], "relaxed_in": "r²SCAN", "starting_structure": "a calculated one from the Alexandria database"}, "values": {"magnetic_order": "antiferromagnetic", "kind_of_order_is_decided_in_this_method": true, "net_moment_μB_per_formula_unit": 0.0, "site_moments_μB": {"V2": [0.9, -0.9], "V3": [0.98, -0.98]}, "list_of_orders": [{"order": "the ground state's order (spins opposed in all of the V2–V3 pairs at 2.52 Å, none of the V2–V2 pairs at 2.53 Å, none of the V3–V3 pairs at 2.58 Å and all at 3.06 Å)", "energy_meV_per_magnetic_atom": -6.2}, {"order": "spins opposed in half of the V2–V3 pairs at 2.52 Å, all of the V2–V2 pairs at 2.53 Å, none of the V3–V3 pairs at 2.58 Å, all of the V1–V3 pairs at 2.62 Å and none of the V3–V3 pairs at 3.06 Å", "energy_meV_per_magnetic_atom": -1.0}, {"order": "spins opposed in all of the V2–V3 pairs at 2.52 Å, none of the V2–V2 pairs at 2.53 Å, none of the V3–V3 pairs at 2.58 Å, all of the V1–V3 pairs at 2.62 Å and none of the V3–V3 pairs at 3.06 Å (0.3 to 0.8 μB on V)", "energy_meV_per_magnetic_atom": 0}]}, "ground_state": {"method": "r²SCAN", "program": "dft", "energy_above_hull_meV_per_atom": 74}, "notes_on_the_results": {"notes": ["By their coarse meshes of k-points, the list's energies can be several meV off.", "Another structure of this formula, one from Alexandria in space group Cmmm too but with its atoms arranged differently, lies 48 meV per atom below the crystal.", "Spins are opposed in all of the V2–V3 pairs at 2.56 Å and in none of the V3–V3 pairs at 2.60 Å.", "This is the lowest state found from 31 collinear starts. The list's distances and energies, per magnetic atom, are from rougher runs with fewer k-points, on the structure relaxed from parallel spins. With the two compared states relaxed and with the full k-points, this state lies 9.1 meV per magnetic atom below the state that parallel spins led to. Some spins of a parallel start turned over by themselves, so there is no relaxed parallel state to compare with. The list leaves out further states, from +1.9 up. The atoms that count as magnetic here are 4/5 of the V."]}}